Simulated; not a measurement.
{"formula": "Li4P2S6", "space_group": "P-3m1", "property": "Bader charges", "method": {"name": "r²SCAN, with Bader's analysis of the density", "program": "our DFT code", "known_error": "In our tests on over 100 crystals, our DFT code's and VASP's mean charges of an element differed by 0.01 e in the median, and by about 0.3 e at most, in perchlorates, where our DFT code's match a calculation with all the electrons."}, "notes": ["A Bader charge is not an oxidation state: in a salt it's usually smaller, and in an alloy it also counts how the atoms share the space.", "Our own script averages the atoms' charges, and gives any maximum of the density on a bond between two like atoms of a non-metal or metalloid to those atoms.", "The remaining notes are on the crystal's structure and ground state.", "The gap in r²SCAN is typically 20 to 30% too narrow, by our tests."], "caution": "The crystal's structure or ground state is in some doubt; see the notes after the results.", "structure": {"cell": {"a": 10.541, "c": 6.608}, "sites": [["Li", "6g", 0.3331, 0, 0], ["Li", "6h", 0.3335, 0, 0.5], ["P", "2c", 0, 0, 0.3302], ["P", "2d", "1/3", "2/3", 0.1654], ["P", "2d", "1/3", "2/3", 0.8239], ["S", "6i", 0.1082, 0.8918, 0.7412], ["S", "6i", 0.2253, 0.7747, 0.2392], ["S", "6i", 0.4416, 0.5584, 0.7534]], "relaxed_in": "r²SCAN", "starting_structure": "a calculated one from the Materials Cloud three-dimensional crystals database, as copied in the data set Massive Atomic Diversity"}, "values": {"mean_charges_e": {"Li": 0.9, "P": 1.33, "S": -1.04}, "mean_basin_volumes_Å3": {"Li": 3.7, "P": 11.1, "S": 29.2}}, "ground_state": {"method": "r²SCAN", "program": "our DFT code", "energy_above_hull_meV_per_atom": 0, "magnetic_order": "none"}, "notes_on_the_results": {"notes": ["The remaining notes are on the crystal's structure and ground state.", "Learned potentials relaxed some other structures of this formula and put them higher, and DFT didn't calculate them, so one may still be lower."]}, "run_times": {"this_property": ["Our DFT code, r²SCAN single point with Bader charges (36 atoms, 72 k-points): 15 s on 16 vCPUs (AMD EPYC)."]}}